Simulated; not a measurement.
{"formula": "Zr2Te4O11Cl2", "space_group": "P-1", "property": "band gap", "method": {"name": "HSE06, without phonons or spin–orbit coupling, but for the values that name the coupling", "program": "dft", "known_error": "In our tests on crystals other than halides to which it gave 4 to 6 eV, HSE06 missed 14 measured band gaps by 0.4 eV on average, nearly always too narrow, and 28 edges of absorption by as much, either way."}, "notes": ["HSE06's band edges were sought on its k-mesh, at points where the ground state's bands lie at or near their edges, and where its own levels pointed to a narrower gap. So a place that symmetry doesn't fix is usually taken from those bands, and is only rough.", "The change that spin–orbit coupling makes to the gap is from HSE06 made self-consistent with it.", "Coordinates of k are in the reciprocal axes of the conventional cell."], "values": {"band_gap_eV": 4.19, "gap_type": "indirect", "valence_top_at": "zone-boundary point k = (0.5, 0, −0.5)", "conduction_bottom_at": "near k = (0.25, 0.16, 0.3)", "least_direct_gap_eV": 4.28, "least_direct_gap_at": "zone-boundary point k = (0.5, 0, −0.5)", "band_gap_with_spin_orbit_eV": 4.15, "least_direct_gap_with_spin_orbit_eV": 4.24}, "structure": {"cell": {"a": 7.81, "b": 9.304, "c": 10.255, "alpha": 110.14, "beta": 107.62, "gamma": 98.93}, "sites": [["Zr", "2i", 0.1136, 0.3889, 0.3808], ["Zr", "2i", 0.3753, 0.1099, 0.1091], ["Te", "2i", 0.0148, 0.2705, 1.0014], ["Te", "2i", 0.2194, 0.0282, 0.7363], ["Te", "2i", 0.2554, 0.5006, 0.7919], ["Te", "2i", 0.483, 0.771, 0.4692], ["Cl", "2i", 0.1031, 0.8816, 0.3716], ["Cl", "2i", 0.3672, 0.6078, 0.1083], ["O", "2i", 0.0704, 0.8272, 0.6773], ["O", "2i", 0.0691, 0.6055, 0.8316], ["O", "2i", 0.1089, 0.4905, 0.6], ["O", "2i", 0.1765, 0.1381, 0.9173], ["O", "2i", 0.1728, 0.9114, 0.0553], ["O", "2i", 0.1836, 0.2597, 0.1773], ["O", "2i", 0.2917, 0.5907, 0.4141], ["O", "2i", 0.3242, 0.3256, 0.5122], ["O", "2i", 0.415, 0.0116, 0.8923], ["O", "2i", 0.4419, 0.6762, 0.837], ["O", "2i", 0.4889, 0.1333, 0.3302]], "relaxed_in": "r²SCAN+rVV10", "starting_structure": "a measured one from the Crystallography Open Database"}, "ground_state": {"method": "r²SCAN+rVV10", "program": "dft", "energy_above_hull_meV_per_atom": 0, "band_gap_eV": 3.47, "band_gap_with_spin_orbit_eV": 3.43, "magnetic_order": "none"}, "notes_on_the_results": {"notes": ["At their nearest, the two edges' k-points lie 0.28 Å⁻¹ apart."]}, "run_times": {"this_property": ["HSE06 single point with band energies (38 atoms, 12 k-points, bands at 8 k-points): 38 s on 32 vCPUs (AMD EPYC).", "HSE06 single point with band energies (38 atoms, 8 k-points, bands at 2 k-points): 43 s on 16 vCPUs (AMD EPYC).", "HSE06+SOC single point with band energies (38 atoms, 8 k-points, bands at 2 k-points): 3.1 min on 32 vCPUs (AMD EPYC).", "Together these used 2.2 vCPU-hours."]}}